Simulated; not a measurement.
{"series": "Light impurities in HfB₂, between the sites", "what_changes": "the guest", "about": "These values are gathered from the members' own records, and the series may have further members that aren't given here. A pair of members is compared in the methods that have both. The methods disagree on it if two put it in opposite orders, each by more than any stated margin, and it's otherwise too close to tell if one is within that margin. Signs are counted likewise. A percentage is null where the mean size is within the margin. Agreement between methods doesn't show that they're right.", "quantities": [{"quantity": "the static solution energy from the guest's element, in eV", "methods_and_checks": ["Calculated in VASP, in an ideal crystal, at r²SCAN's structures, which began from learned potentials' searches. The other methods are single points. We found no sound measurement for this sort of guest and host, so these values are unchecked."], "members": [{"member": "H", "note": "The guest's element is taken as H₂ gas.", "r²SCAN": 1.73, "r²SCAN+rVV10": 1.69, "PBEsol": 1.48, "RPBE": 1.81}, {"member": "C", "note": "The guest's element is taken as diamond, which is not its standard state.", "r²SCAN": 5.28, "r²SCAN+rVV10": 5.35, "PBEsol": 5.3, "RPBE": 5.02}, {"member": "N", "note": "The guest's element is taken as N₂ gas.", "r²SCAN": 3.69, "r²SCAN+rVV10": 3.61, "PBEsol": 3.51, "RPBE": 3.97}, {"member": "O", "note": "The guest's element is taken as O₂ gas.", "r²SCAN": 1.86, "r²SCAN+rVV10": 1.77, "PBEsol": 1.85, "RPBE": 2.28}, {"member": "F", "note": "The guest's element is taken as F₂ gas.", "r²SCAN": 3.08, "r²SCAN+rVV10": 3.0, "PBEsol": 3.3, "RPBE": 3.61}, {"member": "Cl", "note": "The guest's element is taken as Cl₂ gas.", "r²SCAN": 12.32, "r²SCAN+rVV10": 12.2, "PBEsol": 11.87, "RPBE": 12.14}], "agreement": {"margin": 0.03, "all methods": {"on_each_member's_sign": {"agree": 6, "disagree": 0}, "on_each_pair's_order": {"agree": 15, "disagree": 0}}, "r²SCAN+rVV10 against r²SCAN": {"on_each_member's_sign": {"agree": 6, "disagree": 0}, "on_each_pair's_order": {"agree": 15, "disagree": 0}, "mean_difference": -0.0567, "mean_absolute_difference_as_percent_of_the_mean_size": 1.7, "mean_absolute_difference_in_changes_between_members_as_percent_of_their_mean_size": 1.7}, "PBEsol against r²SCAN": {"on_each_member's_sign": {"agree": 6, "disagree": 0}, "on_each_pair's_order": {"agree": 15, "disagree": 0}, "mean_difference": -0.108, "mean_absolute_difference_as_percent_of_the_mean_size": 4.0, "mean_absolute_difference_in_changes_between_members_as_percent_of_their_mean_size": 6.8}, "RPBE against r²SCAN": {"on_each_member's_sign": {"agree": 6, "disagree": 0}, "on_each_pair's_order": {"agree": 15, "disagree": 0}, "mean_difference": 0.145, "mean_absolute_difference_as_percent_of_the_mean_size": 6.3, "mean_absolute_difference_in_changes_between_members_as_percent_of_their_mean_size": 9.3}}}, {"quantity": "the static migration barrier in the easiest direction, in eV", "methods_and_checks": [{"for": ["H"], "about": "Calculated in VASP, in an ideal crystal, at r²SCAN's structures, which began from learned potentials' searches. The other methods are single points. A check against measurements of hydrogen in compounds had too few cases for a verdict."}, {"for": ["C", "N", "O"], "about": "Calculated in VASP, in an ideal crystal, at r²SCAN's structures, which began from learned potentials' searches. The other methods are single points. A check against measurements of B, C, N or O in compounds had too few cases for a verdict."}, {"for": ["F", "Cl"], "about": "Calculated in VASP, in an ideal crystal, at r²SCAN's structures, which began from learned potentials' searches. The other methods are single points. We found no sound measurement for this sort of guest and host, so these values are unchecked."}], "members": [{"member": "H", "r²SCAN": 0.57, "r²SCAN+rVV10": 0.57, "PBEsol": 0.55, "RPBE": 0.53}, {"member": "C", "note": "With vacancies in equilibrium, r²SCAN has at most about 10^-24 of the guests as interstitials at 400 °C.", "r²SCAN": 1.35, "r²SCAN+rVV10": 1.33, "PBEsol": 1.26, "RPBE": 1.29}, {"member": "N", "note": "Its own record lists a doubt.", "r²SCAN": 1.23, "r²SCAN+rVV10": 1.22, "PBEsol": 1.21, "RPBE": 1.15}, {"member": "O", "note": "With vacancies in equilibrium, r²SCAN has at most about 10^-1 of the guests as interstitials at 400 °C.", "r²SCAN": 1.05, "r²SCAN+rVV10": 1.05, "PBEsol": 0.99, "RPBE": 0.97}, {"member": "F", "note": "With vacancies in equilibrium, r²SCAN has at most about 10^-3 of the guests as interstitials at 400 °C.", "r²SCAN": 1.43, "r²SCAN+rVV10": 1.45, "PBEsol": 1.38, "RPBE": 1.3}, {"member": "Cl", "note": "With vacancies in equilibrium, r²SCAN has at most about 10^-25 of the guests as interstitials at 400 °C.", "r²SCAN": 1.1, "r²SCAN+rVV10": 1.08, "PBEsol": 0.99, "RPBE": 1.05}], "agreement": {"margin": 0.03, "all methods": {"on_each_member's_sign": {"agree": 6, "disagree": 0}, "on_each_pair's_order": {"agree": 13, "disagree": 0, "too_close_to_tell": 2}}, "r²SCAN+rVV10 against r²SCAN": {"on_each_member's_sign": {"agree": 6, "disagree": 0}, "on_each_pair's_order": {"agree": 14, "disagree": 0, "too_close_to_tell": 1}, "mean_difference": -0.005, "mean_absolute_difference_as_percent_of_the_mean_size": 1.0, "mean_absolute_difference_in_changes_between_members_as_percent_of_their_mean_size": 5.1}, "PBEsol against r²SCAN": {"on_each_member's_sign": {"agree": 6, "disagree": 0}, "on_each_pair's_order": {"agree": 14, "disagree": 0, "too_close_to_tell": 1}, "mean_difference": -0.0583, "mean_absolute_difference_as_percent_of_the_mean_size": 5.2, "mean_absolute_difference_in_changes_between_members_as_percent_of_their_mean_size": 12.6}, "RPBE against r²SCAN": {"on_each_member's_sign": {"agree": 6, "disagree": 0}, "on_each_pair's_order": {"agree": 14, "disagree": 0, "too_close_to_tell": 1}, "mean_difference": -0.0733, "mean_absolute_difference_as_percent_of_the_mean_size": 6.5, "mean_absolute_difference_in_changes_between_members_as_percent_of_their_mean_size": 10.5}}}, {"quantity": "log₁₀ of a lone interstitial's diffusivity in m²/s, in the fastest direction at 400 °C, by transition-state theory with the guest's own vibrations", "methods_and_checks": [{"for": ["H"], "about": "Calculated in VASP, in an ideal crystal, at r²SCAN's structures, which began from learned potentials' searches. The other methods are single points. A check against measurements of hydrogen in compounds had too few cases for a verdict."}, {"for": ["C", "N", "O"], "about": "Calculated in VASP, in an ideal crystal, at r²SCAN's structures, which began from learned potentials' searches. The other methods are single points. A check against measurements of B, C, N or O in compounds had too few cases for a verdict."}, {"for": ["F", "Cl"], "about": "Calculated in VASP, in an ideal crystal, at r²SCAN's structures, which began from learned potentials' searches. The other methods are single points. We found no sound measurement for this sort of guest and host, so these values are unchecked."}], "members": [{"member": "H", "r²SCAN": -11.1, "r²SCAN+rVV10": -11.1, "PBEsol": -11.0, "RPBE": -10.8}, {"member": "C", "note": "With vacancies in equilibrium, r²SCAN has at most about 10^-24 of the guests as interstitials at 400 °C.", "r²SCAN": -16.2, "r²SCAN+rVV10": -16.1, "PBEsol": -15.6, "RPBE": -15.8}, {"member": "N", "note": "Its own record lists a doubt.", "r²SCAN": -16.3, "r²SCAN+rVV10": -16.2, "PBEsol": -16.1, "RPBE": -15.7}, {"member": "O", "note": "With vacancies in equilibrium, r²SCAN has at most about 10^-1 of the guests as interstitials at 400 °C.", "r²SCAN": -13.8, "r²SCAN+rVV10": -13.8, "PBEsol": -13.3, "RPBE": -13.2}, {"member": "F", "note": "With vacancies in equilibrium, r²SCAN has at most about 10^-3 of the guests as interstitials at 400 °C.", "r²SCAN": -16.9, "r²SCAN+rVV10": -17.0, "PBEsol": -16.3, "RPBE": -15.6}, {"member": "Cl", "note": "With vacancies in equilibrium, r²SCAN has at most about 10^-25 of the guests as interstitials at 400 °C.", "r²SCAN": -14.3, "r²SCAN+rVV10": -14.1, "PBEsol": -13.5, "RPBE": -13.9}], "agreement": {"margin": 0.3, "all methods": {"on_each_member's_sign": {"agree": 6, "disagree": 0}, "on_each_pair's_order": {"agree": 11, "disagree": 0, "too_close_to_tell": 4}}, "r²SCAN+rVV10 against r²SCAN": {"on_each_member's_sign": {"agree": 6, "disagree": 0}, "on_each_pair's_order": {"agree": 13, "disagree": 0, "too_close_to_tell": 2}, "mean_difference": 0.05, "mean_absolute_difference_as_percent_of_the_mean_size": 0.6, "mean_absolute_difference_in_changes_between_members_as_percent_of_their_mean_size": 4.9}, "PBEsol against r²SCAN": {"on_each_member's_sign": {"agree": 6, "disagree": 0}, "on_each_pair's_order": {"agree": 12, "disagree": 0, "too_close_to_tell": 3}, "mean_difference": 0.467, "mean_absolute_difference_as_percent_of_the_mean_size": 3.2, "mean_absolute_difference_in_changes_between_members_as_percent_of_their_mean_size": 12.5}, "RPBE against r²SCAN": {"on_each_member's_sign": {"agree": 6, "disagree": 0}, "on_each_pair's_order": {"agree": 12, "disagree": 0, "too_close_to_tell": 3}, "mean_difference": 0.6, "mean_absolute_difference_as_percent_of_the_mean_size": 4.1, "mean_absolute_difference_in_changes_between_members_as_percent_of_their_mean_size": 15.1}}}]}